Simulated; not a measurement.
{"formula": "Zr2Ta4C3As3", "space_group": "C2/c", "property": "electric field gradients and quadrupole couplings", "method": {"name": "r²SCAN", "program": "dft", "known_error": "In our tests on 74 crystals, 83 quadrupole couplings of various elements lay typically 10% from the measured ones, and within 25% four times in five, though small ones can be far off."}, "notes": ["The gradients are for atoms at rest. Vzz is the tensor's principal value of largest size. A coupling is the size of eQVzz/h, for the isotope's tabulated quadrupole moment Q (Stone, IAEA, INDC(NDS)-0833, 2021). A site's number counts its element's sites in the structure's order.", "Spin–orbit coupling is left out, which can move the gradients at and beside Ta. In our tests it moved some heavy elements' by next to nothing, and Bi's in Bi₂Se₃ by over half."], "caution": "Some of these results are doubtful; see the notes after them.", "structure": {"cell": {"a": 10.108, "b": 5.84, "c": 12.517, "beta": 105.61}, "sites": [["Zr", "8f", 0.0475, 0.0817, 0.8973], ["Ta", "8f", 0.1142, 0.4137, 0.0925], ["Ta", "8f", 0.2206, 0.4186, 0.4076], ["C", "4c", 0.25, 0.25, 0], ["C", "8f", 0.0852, 0.2557, 0.4999], ["As", "4e", 0, 0.5701, 0.25], ["As", "8f", 0.1737, 0.0905, 0.2505]], "relaxed_in": "r²SCAN", "starting_structure": "a calculated one from the Open Quantum Materials Database"}, "values": {"sites": {"Zr": {"Vzz_1e21_V_per_m2": -2.67, "asymmetry": 0.35, "isotope": "91Zr", "quadrupole_coupling_size_MHz": 11.3, "highest_NQR_line_MHz": 3.32}, "Ta1": {"Vzz_1e21_V_per_m2": -4.62, "asymmetry": 0.85, "isotope": "181Ta", "quadrupole_coupling_size_MHz": 354, "highest_NQR_line_MHz": 70.0}, "Ta2": {"Vzz_1e21_V_per_m2": -4.87, "asymmetry": 0.81, "isotope": "181Ta", "quadrupole_coupling_size_MHz": 373, "highest_NQR_line_MHz": 74.4}, "C1": {"Vzz_1e21_V_per_m2": 0.22, "asymmetry": 0.15}, "C2": {"Vzz_1e21_V_per_m2": 0.16, "asymmetry": 0.1}, "As1": {"Vzz_1e21_V_per_m2": 5.26, "asymmetry": 0.12, "Vzz_axis": "along a", "isotope": "75As", "quadrupole_coupling_size_MHz": 39.6, "highest_NQR_line_MHz": 19.8}, "As2": {"Vzz_1e21_V_per_m2": 5.16, "asymmetry": 0.21, "Vzz_axis": "at 51° to its shortest bond (to Ta)", "isotope": "75As", "quadrupole_coupling_size_MHz": 38.8, "highest_NQR_line_MHz": 19.5}}}, "ground_state": {"method": "r²SCAN", "program": "dft", "energy_above_hull_meV_per_atom": 38, "magnetic_order": "none"}, "notes_on_the_results": {"notes": ["By Löwdin's projections, As1's p orbital along the axis of Vzz holds 1.22 electrons, and the two across it 1.29 each on average; As2's p orbital along the axis of Vzz holds 1.22 electrons, and the two across it 1.29 each on average. These counts move charge from anions to cations, so they compare only between sites with like neighbours, and to about 0.03 electron. In our tests an imbalance of under 0.2 electron followed the gradient poorly.", "At Zr, Ta1, Ta2, C1 and C2, a coarser mesh of k-points may change the gradient by up to a quarter, or by 0.04 × 10²¹ V/m² where it is small.", "Where the asymmetry is near 1, Vzz's sign and axis say little."]}, "run_times": {"this_property": ["r²SCAN single point with electric field gradients, 2 runs (24 atoms): 35 s (605 k-points) and 53 s (288 k-points) on 16 vCPUs (Intel Xeon).", "r²SCAN single point (24 atoms, 288 k-points): 54 s on 16 vCPUs (Intel Xeon).", "Together these used 38 vCPU-minutes."]}}